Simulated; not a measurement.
{"formula": "Ba2TaNb4O9", "space_group": "P4/mmm", "property": "Bader charges", "method": {"name": "r²SCAN, with Bader's analysis of the density", "program": "our DFT code", "known_error": "In our tests on over 100 crystals, our DFT code's and VASP's mean charges of an element differed by 0.01 e in the median, and by about 0.3 e at most, in perchlorates, where our DFT code's match a calculation with all the electrons."}, "notes": ["Sites are numbered by element in the order of the structure's list, and are given only where an element's atoms differ by 0.05 e or more.", "A Bader charge is not an oxidation state: in a salt it's usually smaller, and in an alloy it also counts how the atoms share the space.", "Our own script averages the atoms' charges, and gives any maximum of the density on a bond between two like atoms of a non-metal or metalloid to those atoms.", "Electrons between the atoms, as in an electride, count as an atom's unless the density has a maximum there.", "The values leave out spin–orbit coupling."], "values": {"mean_charges_e": {"Ba": 1.59, "Ta": 2.81, "Nb": 1.51, "O": -1.34}, "charges_of_unlike_sites_e": {"Nb1": 1.28, "Nb2": 1.74}, "mean_basin_volumes_Å3": {"Ba": 21.8, "Ta": 9.7, "Nb": 12.5, "O": 12.3}}, "structure": {"cell": {"a": 4.176, "c": 12.268}, "sites": [["Ba", "2g", 0, 0, 0.172], ["Ta", "1c", 0.5, 0.5, 0], ["Nb", "2e", 0, 0.5, 0.5], ["Nb", "2h", 0.5, 0.5, 0.3381], ["O", "1b", 0, 0, 0.5], ["O", "2f", 0, 0.5, 0], ["O", "2h", 0.5, 0.5, 0.1593], ["O", "4i", 0, 0.5, 0.3274]], "relaxed_in": "r²SCAN", "starting_structure": "a calculated one, made by putting other elements into a structure from the Materials Project or the Crystallography Open Database and relaxing it with the learned potential PET-OMat"}, "ground_state": {"method": "r²SCAN", "program": "our DFT code", "energy_above_hull_meV_per_atom": 0, "magnetic_order": "none"}, "run_times": {"this_property": ["Our DFT code, r²SCAN single point with Bader charges (16 atoms, 392 k-points): 34 s on 4 vCPUs (AMD EPYC)."]}}